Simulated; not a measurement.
{"formula": "ThP2S6", "space_group": "P4_2/m", "property": "refractive index and optical absorption", "method": {"name": "r²SCAN+rVV10 by independent particles, moved to HSE06's gap, without excitons, local fields, phonons or spin–orbit coupling", "program": "dft", "known_error": "In our tests on 54 crystals with direct gaps over 1.2 eV, it missed the refractive index measured below the gap by 3% on average, while Abbe numbers were about a quarter too high, and absorption near the edge was often only half the measured."}, "notes": ["Local fields, which are strong in a molecule or a molecular ion, would lower the index most along its bonds, and can halve the birefringence.", "The onsets share the error of HSE06's gap. In our tests on 150 semiconductors to which it gave 1 to 4 eV, HSE06 missed the measured gap by 0.3 eV on average, and was up to about 1 eV too narrow in ionic ones.", "Coordinates of k are in the reciprocal axes of the conventional cell.", "The remaining notes are on the crystal's structure and ground state.", "The gap in r²SCAN+rVV10 is typically 20 to 30% too narrow, by our tests."], "structure": {"cell": {"a": 6.887, "c": 9.926}, "sites": [["Th", "2e", 0, 0, 0.25], ["P", "4j", 0.0631, 0.3501, 0], ["S", "4j", 0.1787, 0.8237, 0], ["S", "8k", 0.2205, 0.3251, 0.1697]], "relaxed_in": "r²SCAN+rVV10", "starting_structure": "a calculated one from the Materials Project"}, "values": {"refractive_index_at_long_wavelengths": 2.3, "electronic_permittivity": 5.28, "refractive_index_at_589_nm": 2.41, "refractive_index_at_589_nm_by_polarisation": {"across c": 2.35, "along c": 2.52}, "birefringence_at_long_wavelengths": 0.155, "birefringence_at_589_nm": 0.174, "abbe_number": 16, "onset_of_direct_absorption_at_1_per_μm_eV": 3.76, "onset_above_band_gap_eV": 0.26, "onset_of_direct_absorption_at_10_per_μm_eV": 3.87, "direct_absorption_at_589_nm_per_μm": 0, "efficiency_of_an_ideal_solar_cell_0.5_μm_thick_by_direct_absorption_percent": 0.4}, "ground_state": {"method": "r²SCAN+rVV10", "program": "dft", "energy_above_hull_meV_per_atom": 0, "magnetic_order": "none"}, "notes_on_the_results": {"notes": ["Every transition is moved up by 0.68 eV, which makes the least direct gap 3.65 eV, as in HSE06. The band gap in HSE06 is 3.50 eV, and without phonons nothing is absorbed between the two.", "The transition across r²SCAN+rVV10's least direct gap, at a point near k = (0.04, 0.18, 0), is forbidden or nearly so: its Kane energy 2|p|²/m is under 0.01 eV. The first transition at that point whose mean Kane energy is 1 eV or more lies 1.12 eV higher.", "The polarisations' onsets lie close together: their spread, from where one reaches 1 per μm to where all do, is 0.06 eV.", "Up to 11 eV, the mean ε₂, smoothed, has peaks of 6.6 at 4.9 eV, 7.2 at 5.9 eV, 7.8 at 7.9 eV and 7.3 at 9.0 eV."]}, "run_times": {"this_property": ["HSE06 single point with band energies (18 atoms, 32 k-points, bands at 1 k-point): 28 s on 16 vCPUs (AMD EPYC).", "r²SCAN+rVV10 single point with independent-particle optics, 2 runs (18 atoms, 36 k-points): 38 s (1 k-point for the optics, 61 empty bands) and 5.5 min (109 empty bands) on 4 vCPUs (AMD EPYC).", "Together these used 32 vCPU-minutes."]}}